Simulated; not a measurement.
{"formula": "HgMo(SO4)2", "space_group": "R-3", "property": "refractive index and optical absorption", "method": {"name": "r²SCAN+U by independent particles, moved to HSE06's gap, without excitons, local fields, phonons or spin–orbit coupling", "program": "dft", "known_error": "We have no test on magnets, and in our tests on 54 other crystals with direct gaps over 1.2 eV, it missed the refractive index measured below the gap by 3% on average."}, "notes": ["In a magnet one shift for all transitions is crude, and those within an ion's own shell, which colour many such crystals, are missing. Its magnetic order, with its orbitals, has less symmetry than the given structure, and so adds to any difference between polarisations. Domains, or warmth, would average that part out. If p, d or f levels of Hg form a band edge, spin–orbit coupling mixes them, which can brighten a weak or forbidden transition, though not one that parity forbids, and can shrink the spread between polarisations.", "Spin–orbit coupling, which is left out, may change the gap and this spectrum.", "The onsets share the error of HSE06's gap. In our one test on a magnet of a 4d or 5d metal HSE06's gap was about 2 eV wider than the measured one, and in 44 magnetic insulators of 3d metals it missed by 0.7 eV on average.", "The remaining notes are on the crystal's structure and ground state.", "The gap in r²SCAN+U may be too narrow, but a U on Mo or W can also open a gap in a crystal that is really a metal.", "r²SCAN+U can choose the wrong magnetic order, or give one to a crystal that really has none."], "caution": "Some of these results are doubtful; see the notes after them.", "structure": {"cell": {"a": 4.857, "c": 23.957}, "sites": [["Hg", "3a", 0, 0, 0], ["Mo", "3b", 0, 0, 0.5], ["S", "6c", 0, 0, 0.2413], ["O", "6c", 0, 0, 0.3022], ["O", "18f", 0.0158, 0.2956, 0.2201]], "relaxed_in": "r²SCAN+U (U = 2.7 eV on Mo)", "starting_structure": "a calculated one from the Alexandria database"}, "values": {"refractive_index_at_long_wavelengths": 2.01, "electronic_permittivity": 4.03, "refractive_index_at_589_nm": 1.59, "refractive_index_at_589_nm_by_polarisation": {"across c": 1.58, "along c": 1.62}, "birefringence_at_long_wavelengths": 0.274, "birefringence_at_589_nm": 0.329, "abbe_number": null, "onset_of_direct_absorption_at_1_per_μm_eV": 1.25, "onset_above_band_gap_eV": 0.02, "onset_of_direct_absorption_at_10_per_μm_eV": 1.27, "direct_absorption_at_589_nm_per_μm": 7.6, "efficiency_of_an_ideal_solar_cell_0.5_μm_thick_by_direct_absorption_percent": 22.5}, "ground_state": {"method": "r²SCAN+U", "program": "dft", "energy_above_hull_meV_per_atom": 25, "magnetic_order": "antiferromagnetic"}, "notes_on_the_results": {"notes": ["Every transition is moved up by 0.43 eV, which makes the least direct gap 1.25 eV, as in HSE06. The band gap in HSE06 is 1.23 eV, and without phonons nothing is absorbed between the two.", "The transition across r²SCAN+U's least direct gap is weak: its Kane energy 2|p|²/m is 0.24 eV, as a mean over polarisations (0.36 across c and 0.00 along c). No transition at that point up to 3.0 eV higher has a mean Kane energy of 1 eV. But absorption is strong just above that gap, so the transition across the least direct gap doesn't describe the edge.", "Some polarisation reaches 1 per μm at 1.25 eV, and at 1.46 eV all of them do, a spread of 0.21 eV. By axis, it is first reached at 1.25 eV across c and 1.46 eV along c.", "Up to 8 eV, the mean ε₂, smoothed by 0.1 eV, has 5 peaks, of which the lowest in energy and the most prominent are 3.6 at 1.3 eV, 0.84 at 2.0 eV, 0.71 at 3.2 eV and 3.5 at 6.6 eV.", "Light of 589 nm lies above the direct gap, so the index there is the real part of a complex one, which we haven't tested and which can change fast with the wavelength. The mean index doesn't rise from 656 nm to 486, where it is 1.85 and 1.82, so it has no Abbe number.", "Sunlight (AM1.5G) offers 38.6 mA/cm² above the band gap of 1.23 eV, of which a film 500 nm thick on a mirror, with no reflection at its front, absorbs 26.5. With only the radiative loss of a perfect absorber with that gap, a film's efficiency would be 22.5%.", "The order of its spins splits polarisations that the given structure makes alike, so the spread of the onsets is unsure, and the birefringence may owe something to that order.", "HSE06 can hold up moments and open a false gap in a compound of a 4d or 5d metal that is really a metal, as many ruthenates and molybdates are.", "The remaining notes are on the crystal's structure and ground state.", "In its magnetic order, a distortion strains the crystal by up to 0.5% and shifts atoms by up to 0.04 Å, which is averaged out in the structure that is given."]}, "run_times": {"this_property": ["HSE06 single point with band energies (24 atoms, 30 k-points, bands at 9 k-points, spin-polarised): 2.0 min on 16 vCPUs (Intel Xeon).", "r²SCAN+U single point with independent-particle optics (24 atoms, 128 k-points, 175 bands, k·p interpolation between the k-points, spin-polarised): 2.0 min on 16 vCPUs (Intel Xeon).", "r²SCAN+U single point with independent-particle optics (24 atoms, 128 k-points, 1 k-point for the optics, 41 empty bands, spin-polarised): 57 s on 16 vCPUs (Intel Xeon).", "Together these used 79 vCPU-minutes."]}}